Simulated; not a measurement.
{"material": "amorphous Zn₈₀Hf₂₀ oxide", "family": "amorphous oxide semiconductors", "design": {"base": "Zn", "second": "Hf", "second_percent": 20, "third": null, "third_percent": 0, "fourth": null, "fourth_percent": 0}, "nominal_atomic_percent": {"Hf": 9.09, "O": 54.55, "Zn": 36.36}, "method": "One cell of this glass, which learned potentials quenched from the melt and DFT then relaxed. One cell's values scatter about the glass's. Springs kept the hot anions from pairing. So fast a quench leaves more disorder than a real glass has, and the composition may really crystallise or unmix. VASP then calculated the cells in r²SCAN+rVV10 at one k-point, without spin. A cell counts as relaxed if no force is over 0.15 eV/Å. A learned potential proposes how the ions follow a strain or a field, and directions in which it slides are pinned. That can leave one cell's modulus a fifth too high. The moduli are Voigt's averages, an upper bound. Neighbours are counted within 1.32 times the cation's usual distance to its three nearest anions, and their means are over the cations. The mean bond length averages each kind of bond's median. The formation energy is from the elements' crystals and molecules, whose runs had their own cutoff and k-meshes, with no correction. The electrons' responses are plain r²SCAN's. ε∞ is from our DFT code, by perturbation theory on a 3×3×3 mesh, with the cells as VASP had relaxed them. The ions' part of κ is VASP's, with Born charges from a finite field at one k-point. The spectrum is VASP's, of independent electrons on a 3×3×3 mesh, with the empty bands raised by HSE06's shift. Tauc's line is fitted where α is 30,000 to 200,000 per cm, and no gap is given where it ends well below the cells' lowest transitions. The index is at 633 nm, from our DFT code's ε∞, with that spectrum's dispersion.", "check_against_measurements": {"summary": "Against measurements on dense films and bulk glasses of oxides and oxynitrides, this method's mean error, and its root-mean-square error in a change, were: density 1% low and 5% (45 cases); Young's modulus 18% low and 21% (29 cases); index 1% high and 3% (34 cases); dielectric constant κ 3% low and 37% (76 cases); Tauc gap 13% low and 23% (31 cases, and 1 with no value). Over amorphous materials of all sorts, they were 1% high and 2% for 50 bond lengths, and 1% high and 13% for 53 coordination numbers. No formation energy or thermal conductivity was compared. Those cases had ε∞ from VASP's finite field at one k-point, so the index and κ with our DFT code's ε∞ haven't been compared with measurements.", "properties": {"density": {"bar": "met", "least_change_taken_as_resolved": "12%"}, "Young's modulus": {"bar": "missed, with an error in a change of 21% (23% among films), against a bar of 11% and 64% for predicting no change", "least_change_taken_as_resolved": "26%"}, "refractive index": {"bar": "missed, with an error in a change of 4.1% among films, against a bar of 3.5% and 19% for predicting no change", "least_change_taken_as_resolved": "7%"}, "dielectric constant κ": {"bar": "missed, with an error in a change of 37% (45% among films), against a bar of 15% and 90% for predicting no change", "least_change_taken_as_resolved": "57%"}, "mean bond length": {"bar": "missed, with an error in a change of 2.7% among films, against a bar of 2% and 22% for predicting no change", "least_change_taken_as_resolved": "4%"}, "mean coordination number": {"bar": "missed, with an error in a change of 13% (15% among films), against a bar of 10% and 69% for predicting no change", "least_change_taken_as_resolved": "17%"}}}, "atoms_in_the_cell": {"Hf": 9, "O": 54, "Zn": 36}, "density_g_per_cm3": 6.417, "youngs_modulus_gpa": 78.919, "mean_coordination": 4.489, "mean_bond_length_angstrom": 2.007, "formation_energy_ev_per_atom": -2.087, "static_dielectric_constant": 14.98, "refractive_index": 2.058, "bulk_modulus_gpa": 95.116, "shear_modulus_gpa": 28.978, "electronic_dielectric_constant": 4.064, "hse06_gap_between_levels_at_gamma_ev": 2.951, "failures": [], "structure_from_the_learned_potential": {"cubic_cell_side_angstrom": 10.806, "positions_angstrom": {"Hf": [[9.446, 9.745, 5.581], [4.35, 1.002, 4.128], [8.33, 2.793, 8.843], [1.226, 0.085, 4.696], [2.046, 6.381, 2.644], [6.673, 9.906, 1.233], [2.803, 9.377, 1.667], [6.688, 1.213, 6.431], [1.58, 2.233, 2.293]], "O": [[5.585, 10.35, 5.718], [2.594, 0.202, 3.015], [3.771, 7.682, 5.749], [7.275, 3.026, 2.851], [4.601, 9.699, 8.635], [5.607, 7.201, 7.751], [10.62, 4.167, 5.398], [5.292, 6.635, 10.659], [5.01, 3.826, 0.491], [6.386, 8.201, 2.708], [0.158, 6.223, 1.871], [1.783, 9.603, 0.052], [0.998, 5.528, 7.491], [3.623, 4.88, 6.258], [5.879, 0.771, 0.281], [7.133, 9.245, 10.166], [8.255, 0.397, 1.689], [0.286, 0.686, 1.44], [10.103, 3.554, 8.452], [8.01, 5.731, 0.904], [0.677, 1.888, 4.061], [3.652, 2.484, 3.057], [5.535, 2.334, 5.156], [8.08, 2.884, 0.015], [1.325, 6.191, 4.548], [0.701, 9.213, 5.95], [2.1, 8.377, 3.286], [10.366, 10.044, 3.832], [2.842, 2.935, 8.382], [5.882, 0.127, 3.095], [10.417, 3.304, 1.654], [1.929, 4.969, 10.165], [10.588, 0.751, 6.199], [6.361, 5.392, 5.493], [2.794, 7.4, 8.831], [4.989, 1.647, 7.678], [2.064, 4.319, 2.252], [9.216, 9.541, 7.68], [10.198, 7.207, 9.651], [8.798, 8.559, 1.524], [2.88, 7.322, 1.085], [8.084, 0.431, 5.085], [2.975, 0.667, 5.634], [8.589, 6.307, 7.074], [2.264, 2.069, 0.374], [6.954, 4.294, 8.793], [4.674, 9.289, 1.108], [8.555, 5.613, 3.644], [8.031, 2.831, 6.39], [7.377, 1.003, 8.351], [4.184, 5.924, 3.035], [8.046, 8.436, 5.06], [9.795, 0.927, 9.584], [1.776, 0.106, 8.566]], "Zn": [[9.945, 4.978, 7.074], [7.906, 7.043, 2.465], [3.459, 3.194, 10.248], [4.637, 6.055, 4.905], [8.403, 10.373, 9.338], [5.687, 8.156, 9.464], [2.748, 9.309, 9.194], [5.476, 0.525, 9.274], [4.874, 8.932, 6.823], [3.416, 6.262, 10.345], [1.694, 4.791, 5.835], [1.918, 7.957, 5.258], [3.045, 1.069, 7.546], [1.042, 6.662, 9.047], [9.53, 1.686, 0.72], [3.711, 6.527, 7.398], [6.477, 9.332, 4.304], [9.197, 7.716, 8.175], [7.944, 6.555, 5.227], [8.621, 4.166, 1.878], [7.661, 1.181, 3.341], [4.133, 4.132, 2.224], [6.539, 5.106, 10.564], [9.926, 2.413, 5.567], [6.713, 5.647, 7.476], [9.615, 7.056, 0.607], [10.419, 5.368, 3.838], [9.917, 10.022, 1.987], [1.168, 0.628, 10.441], [6.974, 3.766, 4.662], [4.324, 3.349, 7.087], [4.985, 7.262, 1.711], [0.675, 4.605, 0.752], [1.2, 3.862, 8.606], [10.763, 0.126, 8.008], [6.384, 2.447, 0.999]]}}, "structure_relaxed_by_dft": {"cubic_cell_side_angstrom": 10.768, "positions_angstrom": {"Hf": [[9.425, 9.718, 5.556], [4.36, 1.015, 4.13], [8.351, 2.745, 8.799], [1.27, 0.041, 4.689], [2.014, 6.386, 2.643], [6.693, 9.825, 1.25], [2.809, 9.363, 1.659], [6.716, 1.246, 6.448], [1.581, 2.242, 2.299]], "O": [[5.639, 10.337, 5.737], [2.641, 0.22, 3.002], [3.752, 7.697, 5.73], [7.186, 3.021, 2.753], [4.581, 9.668, 8.614], [5.588, 7.155, 7.713], [10.562, 4.122, 5.361], [5.259, 6.6, 10.618], [4.979, 3.812, 0.469], [6.348, 8.145, 2.731], [0.116, 6.207, 1.871], [1.753, 9.585, 0.06], [0.984, 5.525, 7.431], [3.593, 4.87, 6.197], [5.861, 0.717, 0.301], [7.14, 9.154, 10.143], [8.232, 0.398, 1.699], [0.297, 0.695, 1.455], [10.094, 3.618, 8.546], [7.966, 5.747, 0.872], [0.718, 1.854, 4.066], [3.641, 2.526, 3.109], [5.589, 2.369, 5.135], [8.058, 2.887, 0.047], [1.266, 6.175, 4.526], [0.704, 9.177, 5.994], [2.126, 8.378, 3.304], [10.385, 9.938, 3.822], [2.853, 2.95, 8.318], [5.862, 0.107, 3.097], [10.393, 3.307, 1.688], [1.916, 4.961, 10.119], [10.603, 0.72, 6.168], [6.299, 5.385, 5.455], [2.78, 7.374, 8.787], [4.996, 1.668, 7.636], [2.04, 4.327, 2.25], [9.18, 9.507, 7.645], [10.173, 7.277, 9.612], [8.717, 8.544, 1.549], [2.823, 7.317, 1.071], [8.123, 0.503, 5.069], [3.014, 0.63, 5.627], [8.529, 6.246, 7.062], [2.279, 2.075, 0.383], [6.895, 4.218, 8.77], [4.681, 9.229, 1.092], [8.47, 5.534, 3.64], [8.133, 2.748, 6.621], [7.311, 0.944, 8.387], [4.156, 5.914, 3.008], [8.021, 8.407, 5.054], [9.769, 0.947, 9.527], [1.786, 0.119, 8.541]], "Zn": [[9.894, 4.926, 7.045], [7.866, 6.986, 2.477], [3.451, 3.197, 10.176], [4.593, 6.108, 4.872], [8.386, 10.315, 9.318], [5.663, 8.123, 9.428], [2.732, 9.275, 9.176], [5.468, 0.523, 9.247], [4.869, 8.92, 6.808], [3.389, 6.248, 10.312], [1.672, 4.747, 5.783], [1.874, 7.899, 5.274], [3.073, 1.069, 7.535], [1.017, 6.643, 8.988], [9.495, 1.675, 0.734], [3.691, 6.496, 7.361], [6.439, 9.282, 4.308], [9.107, 7.677, 8.141], [7.912, 6.529, 5.222], [8.569, 4.127, 1.75], [7.611, 1.198, 3.332], [4.099, 4.13, 2.186], [6.508, 5.086, 10.492], [9.896, 2.361, 5.542], [6.663, 5.566, 7.454], [9.555, 7.067, 0.586], [10.356, 5.269, 3.759], [9.902, 9.978, 1.986], [1.151, 0.657, 10.393], [6.735, 3.907, 4.37], [4.343, 3.356, 7.011], [4.954, 7.234, 1.699], [0.659, 4.606, 0.734], [1.215, 3.855, 8.555], [10.752, 0.044, 7.967], [6.33, 2.418, 0.945]]}}, "run_times": ["r²SCAN response to a field in our DFT code, 4 runs (99 atoms): 33 to 48 s each on one H100."]}